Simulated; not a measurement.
{"formula": "K6Pb2O5", "space_group": "P-1", "property": "surface energy and band edges", "of": {"face": "(2 0 3)", "termination": "PbO, with K12Pb2O8 at 0.29 Å beneath it as cut"}, "method": {"name": "r²SCAN on a slab, with HSE06 for the band edges that are marked so", "program": "dft", "known_error": "In our tests on ten faces, ionisation energies were on average 0.4 eV off in HSE06 and 0.8 in r²SCAN, and up to 1.1 and 1.7 too low (MgO), and seven faces' affinities 0.3 and 0.4 eV off on average, and up to 0.9 and 1.2; the surface energy is untested."}, "notes": ["The band edges are the crystal's own, and leave out the face's states in the gap.", "The cut breaks 7.1 K–O (2.64 to 2.87 Å) and 1.8 Pb–O (2.15 to 2.28 Å) bonds per nm², for the two new faces together.", "The slab is bare and stoichiometric. A learned potential (PET-OMat) chose its cut and starting positions, from which r²SCAN relaxed it, with its middle held. A reconstruction may have been missed.", "The remaining notes are on the crystal's structure and ground state.", "The gap in r²SCAN is typically 20 to 30% too narrow, by our tests."], "structure": {"cell": {"a": 6.408, "b": 7.6, "c": 12.455, "alpha": 78.82, "beta": 84.11, "gamma": 87.73}, "sites": [["K", "2i", 0.0678, 0.3928, 0.1349], ["K", "2i", 0.0906, 0.8672, 0.1246], ["K", "2i", 0.185, 0.0507, 0.3771], ["K", "2i", 0.1958, 0.5122, 0.378], ["K", "2i", 0.2771, 0.7005, 0.6254], ["K", "2i", 0.4198, 0.407, 0.8835], ["Pb", "2i", 0.2569, 0.2103, 0.6363], ["Pb", "2i", 0.4116, 0.8704, 0.8543], ["O", "2i", 0.0147, 0.242, 0.5265], ["O", "2i", 0.1173, 0.3827, 0.743], ["O", "2i", 0.1467, 0.9483, 0.7446], ["O", "2i", 0.245, 0.6735, 0.9777], ["O", "2i", 0.4212, 0.3067, 0.2422]], "relaxed_in": "r²SCAN", "starting_structure": "a calculated one from the Materials Project", "slab": {"atoms": 156, "thickness_A": 15.8, "surface_cell": {"a": 7.6, "b": 29.79, "gamma": 96.8}}}, "values": {"surface_energy_J_per_m2": 0.38, "ionisation_energy_eV": 3.26, "electron_affinity_eV": 0.72, "ionisation_energy_hse06_eV": 3.62, "electron_affinity_hse06_eV": 0.54, "gap_at_face_eV": 0.31, "filled_surface_states_above_valence_top_eV": 0.69, "empty_surface_states_below_conduction_bottom_eV": 1.53, "tensile_surface_stress_averaged_over_directions_N_per_m": 0.4, "outer_atoms_move_out_from_slab_middle_A": {"Pb": 0.26, "O": -0.18}}, "ground_state": {"method": "r²SCAN", "program": "dft", "energy_above_hull_meV_per_atom": 0, "magnetic_order": "none"}, "notes_on_the_results": {"notes": ["The values leave out spin–orbit coupling, which takes the crystal's gap from 2.53 to 2.53 eV, and can move both band edges.", "Another cut of this face gives 0.39 J/m²."]}, "run_times": {"this_property": ["The learned potential PET-OMat, first guess at the structure, which DFT may not use (26 atoms): 11 s on 4 vCPUs (AMD EPYC).", "The learned potential PET-OMat, screening and relaxations of candidate slabs, 4 runs: from 3.1 min (at most 128 atoms, 1 face) to 13 min (at most 128 atoms, 18 faces) on 16 vCPUs, summing to 29 min.", "r²SCAN relaxation in a fixed cell, 11 runs (cell with vacuum): from 46 s (52 atoms, 6 k-points, 5 steps) to 9.6 min (156 atoms, 10 k-points, 6 steps) on 16 vCPUs (Intel Xeon), summing to 36 min.", "r²SCAN single point, 19 runs: from 14 s (52 atoms, 2 k-points, cell with vacuum) to 8.0 min (156 atoms, 16 k-points, cell with vacuum) on 16 vCPUs (Intel Xeon), summing to 40 min.", "r²SCAN single point with band energies, 7 runs: from 12 s (26 atoms, 18 k-points, bands at 1 k-point) to 14 min (156 atoms, 16 k-points, bands at 11 k-points, cell with vacuum) on 16 vCPUs (Intel Xeon), summing to 35 min.", "HSE06 single point with band energies (26 atoms, 18 k-points, bands at 4 k-points): 38 s on 32 vCPUs (AMD EPYC).", "HSE06 single point, 5 runs (cell with vacuum): from 47 s (52 atoms, 2 k-points) to 17 min (104 atoms, 4 k-points) on 16 vCPUs (Intel Xeon), summing to 47 min.", "Together these used 50 vCPU-hours.", "These runs were for 5 cuts of its faces together."]}}